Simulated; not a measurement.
{"formula": "Ca2Al3Sn", "space_group": "R-3m", "property": "relaxed structure and formation energy", "method": {"name": "r²SCAN", "program": "dft", "known_error": "On alloys and other crystals with few anions or none in our tests, it missed measured formation enthalpies by 0.05 eV per atom and volumes by 1.5% on average. Its competing phases and elements may have used any of our builds. Put on one zero, their energies agreed within 0.13 meV per atom in nine of ten, but about one magnetic run in fifty ended in another state."}, "notes": ["A learned potential took the relaxation's first steps, and DFT finished it. No distortion of lower symmetry was looked for, except any that an order of spins or orbitals brings, so the crystal may be unstable against one.", "The values with spin–orbit coupling rest on a further run, with no atom moved. All the others leave it out.", "The hull is built from a list of measured and predicted phases of these elements, in the same method. Most of those were relaxed by a learned potential and then loosely by DFT, which in a few left the potential's cell as it was.", "The states at the Fermi level are averaged over about 0.1 eV.", "The formation energy is relative to fcc Ca, fcc Al and grey Sn.", "Our list of phases has no other structure of this formula, so none was compared.", "r²SCAN puts grey tin, the reference for Sn, about 0.1 eV per atom too far below white tin, the metal (against the real difference in Mehl et al., arXiv:2010.07168). So a metal's formation energy can be about 0.1 eV too high for each Sn atom, as our fit to measured intermetallics also finds, with a wide scatter. That changes its energy above the hull only where elemental Sn is a competing phase."], "values": {"formation_energy_eV_per_atom": -0.401, "energy_above_hull_meV_per_atom": 32, "cohesive_energy_eV_per_atom": 3.43, "band_gap_eV": 0.0, "states_at_fermi_level_per_eV_per_atom": 0.39, "unenhanced_sommerfeld_coefficient_mJ_per_K2_per_mol_of_atoms": 0.93, "density_g_per_cm3": 3.43, "volume_Å3_per_atom": 22.56, "magnetic_order": "none", "formation_energy_with_spin_orbit_eV_per_atom": -0.4, "band_gap_with_spin_orbit_eV": 0.0, "states_at_fermi_level_with_spin_orbit_per_eV_per_atom": 0.39, "dimensions_of_bonding": 3, "is_polar": false, "nearest_neighbours_Å": {"Al–Al": 2.79, "Al–Sn": 2.98, "Ca–Sn": 3.3}, "neighbours": {"Ca": "3 Sn at 3.30 Å, 9 Al (6 at 3.32 and 3 at 3.61 Å) and 4 Ca (3 at 3.53 and 1 at 3.57 Å)", "Al": "4 Al at 2.79 Å, 2 Sn at 2.98 Å and 6 Ca (4 at 3.32 and 2 at 3.61 Å) [icosahedron]", "Sn": "6 Al at 2.98 Å and 6 Ca at 3.30 Å [icosahedron]"}, "lowest_mixture_of_other_formulas": [{"formula": "CaAl2", "space_group": "Fd-3m", "share_of_atoms": 0.5, "formation_energy_eV_per_atom": -0.363, "structure_is_from": "the Materials Project"}, {"formula": "Ca3Al2Sn3", "space_group": "Pnma", "share_of_atoms": 0.444, "formation_energy_eV_per_atom": -0.566, "structure_is_by_analogy": true}, {"formula": "Al", "share_of_atoms": 0.056}], "energy_above_that_mixture_meV_per_atom": 32}, "structure": {"cell": {"a": 5.584, "c": 15.037}, "sites": [["Ca", "6c", 0, 0, 0.3811], ["Al", "9d", 0.5, 0, 0.5], ["Sn", "3a", 0, 0, 0]], "relaxed_in": "r²SCAN", "before_relaxation": {"source": "a calculated one from the Alexandria database", "space_group": "R-3m", "cell": {"a": 5.559, "c": 15.532}, "sites": [["Ca", "6c", 0, 0, 0.3835], ["Al", "9d", 0.5, 0, 0.5], ["Sn", "3a", 0, 0, 0]]}}, "notes_on_the_results": {"notes": ["The relaxed crystal is itself among the listed phases, one from Alexandria.", "No lower state came from starting with parallel or opposed spins."]}, "run_times": {"relaxation_and_ground_state": ["The learned potential PET-MAD, first guess at the structure, which DFT may not use (6 atoms): 10 s on 4 vCPUs (Intel Xeon).", "r²SCAN single point, 9 runs: from 6 s (6 atoms, 320 k-points, light settings) to 12 s (12 atoms, 200 k-points, spin-polarised, light settings) on 4 vCPUs (AMD EPYC), summing to 83 s.", "r²SCAN single point, 2 runs (12 atoms, spin-polarised, light settings): 8 s (160 k-points) and 9 s (200 k-points) on 16 vCPUs (AMD EPYC).", "r²SCAN relaxation (6 atoms, 7×7×7 k-mesh, 4 steps): 12 s on 4 vCPUs (AMD EPYC).", "r²SCAN relaxation (6 atoms, 9×9×9 k-mesh, 4 steps): 9 s on 16 vCPUs (AMD EPYC).", "r²SCAN single point with band energies (6 atoms, 7×7×7 k-mesh, bands at 189 k-points): 13 s on 4 vCPUs (AMD EPYC).", "r²SCAN single point with density of states (6 atoms, 196 k-points, 1,568-point k-mesh for the density of states): 10 s on 4 vCPUs (AMD EPYC).", "r²SCAN+SOC single point with density of states (6 atoms, 196 k-points, 1,568-point k-mesh for the density of states): 20 s on 16 vCPUs (AMD EPYC).", "Together these used 21 vCPU-minutes."]}}